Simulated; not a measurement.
{"formula": "SrHf15O31", "space_group": "P1", "property": "orbital make-up of the electronic states", "method": {"name": "r²SCAN, with Löwdin's projections of the states", "program": "our DFT code", "known_error": "In our tests on 61 crystals, our DFT code and VASP agreed within 0.05 eV on a centre and 1 point on a share nine times in ten, but another choice of orbitals often changes a share by 10 to 60% of itself, and typically moves a centre by 0.1 eV, or by 0.3 for an early metal's d and 0.7 for a metal's p."}, "notes": ["Our DFT code projects the states on free atoms' orbitals, made orthogonal by Löwdin's method, and our own script averages over energy, so counts and shares are approximate.", "A shell's centre is the mean energy of the middle 80% of its filled states, over all its element's atoms, and its marks are the means around their 10% and 90% points. Its count includes its share of the bonds, so a formally empty shell has one too.", "What a shell has below the lowest energy that is counted, as in the 2s bands of N, O and F, is left out, so its count can be short.", "Energies are from the valence-band top, and states are counted down to −12 eV. A shell may have gaps between its marks, so its centre is a mean and needn't be a level. Weight in a distant band can pull a mark far out, and the centre too.", "The shares of the highest filled and the lowest empty state are means over any states that are degenerate with them. Those within 0.3 eV can differ, since a flatter band nearby can outweigh that state.", "The rest of the states lies in shells that aren't named, such as most elements' outer s, or in no orbital, as between the atoms. Most metals' empty p shells aren't projected on, so their neighbours' counts and shares take in part of that weight.", "The empty d shell of Sr is projected on for the shares, and not for the counts.", "The d shell of Sr is wide enough to take in part of the neighbours' states, so its weight in the filled states can be too high.", "These states are calculated without spin–orbit coupling, which would split Hf 5d.", "The remaining notes are on the crystal's structure and ground state.", "The gap in r²SCAN is typically 20 to 30% too narrow, by our tests."], "values": {"filled_shells": {"Hf 5d": {"electrons_per_atom": 1.7, "centre_eV": -3.33, "lower_mark_eV": -4.8, "upper_mark_eV": -1.3}, "O 2p": {"electrons_per_atom": 4.9, "centre_eV": -2.34, "lower_mark_eV": -4.5, "upper_mark_eV": -0.6}}, "shares_within_0.3_eV_of_the_valence_band_top_percent": {"O 2p": 94, "Hf 5d": 3, "the rest": 2}, "shares_within_0.3_eV_of_the_conduction_band_bottom_percent": {"Hf 5d": 53, "O 2p": 13, "Sr 4d": 10, "the rest": 25}, "shares_of_the_highest_filled_state_percent": {"O 2p": 97, "Hf 5d": 1, "the rest": 2}, "shares_of_the_lowest_empty_state_percent": {"Hf 5d": 50, "O 2p": 11, "Sr 4d": 8, "the rest": 31}}, "structure": {"cell": {"a": 6.851, "b": 7.955, "c": 10.365, "alpha": 90.05, "beta": 90.13, "gamma": 92.01}, "sites": [["Sr", "1a", 0.001, 0.0013, -0.0016], ["Hf", "1a", 0.0034, 0.0113, 0.5029], ["Hf", "1a", 0.0167, 0.443, 0.4629], ["Hf", "1a", 0.0172, 0.4473, 0.9665], ["Hf", "1a", 0.2492, 0.7626, 0.7147], ["Hf", "1a", 0.2622, 0.197, 0.2518], ["Hf", "1a", 0.2687, 0.1976, 0.7559], ["Hf", "1a", 0.2762, 0.758, 0.2232], ["Hf", "1a", 0.4928, 0.5069, 0.5105], ["Hf", "1a", 0.5, 0.5141, 0.0007], ["Hf", "1a", 0.5124, 0.9444, 0.9618], ["Hf", "1a", 0.5205, 0.9523, 0.4665], ["Hf", "1a", 0.7464, 0.2577, 0.2114], ["Hf", "1a", 0.7491, 0.6757, 0.2657], ["Hf", "1a", 0.7551, 0.2618, 0.7155], ["Hf", "1a", 0.7658, 0.6906, 0.7516], ["O", "1a", 0.0386, 0.6345, 0.3113], ["O", "1a", 0.0437, 0.2635, 0.1207], ["O", "1a", 0.0465, 0.6241, 0.8206], ["O", "1a", 0.0511, 0.2423, 0.6054], ["O", "1a", 0.2068, 0.6084, 0.07], ["O", "1a", 0.2145, 0.585, 0.5687], ["O", "1a", 0.2177, 0.9601, 0.3604], ["O", "1a", 0.2497, 0.967, 0.8481], ["O", "1a", 0.2932, 0.3792, 0.3924], ["O", "1a", 0.2964, 0.9766, 0.1198], ["O", "1a", 0.2961, 0.9936, 0.6005], ["O", "1a", 0.2979, 0.3695, 0.9039], ["O", "1a", 0.4514, 0.7003, 0.8575], ["O", "1a", 0.4643, 0.3425, 0.1496], ["O", "1a", 0.4675, 0.335, 0.6486], ["O", "1a", 0.4764, 0.712, 0.363], ["O", "1a", 0.5429, 0.1312, 0.3309], ["O", "1a", 0.5431, 0.7386, 0.6131], ["O", "1a", 0.5504, 0.736, 0.1199], ["O", "1a", 0.5591, 0.1332, 0.8294], ["O", "1a", 0.6946, 0.0745, 0.088], ["O", "1a", 0.7172, 0.463, 0.3674], ["O", "1a", 0.7211, 0.0821, 0.5746], ["O", "1a", 0.7218, 0.4656, 0.8645], ["O", "1a", 0.7632, 0.8519, 0.8936], ["O", "1a", 0.7919, 0.4977, 0.1078], ["O", "1a", 0.795, 0.4867, 0.6045], ["O", "1a", 0.7995, 0.8773, 0.3844], ["O", "1a", 0.9664, 0.8358, 0.6448], ["O", "1a", 0.968, 0.2137, 0.357], ["O", "1a", 0.9809, 0.2311, 0.8448]], "relaxed_in": "r²SCAN", "starting_structure": "a calculated one from the Open Quantum Materials Database"}, "ground_state": {"method": "r²SCAN", "program": "our DFT code", "energy_above_hull_meV_per_atom": 69, "magnetic_order": "none"}, "run_times": {"this_property": ["Our DFT code, r²SCAN single point with density of states, 2 runs (47 atoms, 48 k-points, 336-point k-mesh for the density of states): 21 to 23 min each on 16 vCPUs (AMD EPYC).", "Of these, the runs added for the analysis of the shells (methods run: r²SCAN) used 5.7 vCPU-hours.", "Of these, the runs added for the analysis of the band edges (methods run: r²SCAN) used 6.0 vCPU-hours.", "A calculation may also rest on runs that weren't added for it."]}}